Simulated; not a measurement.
{"formula": "RuAl2", "space_group": "Fddd", "property": "infrared spectrum", "method": {"name": "r²SCAN, from the harmonic vibrations at Γ and the Born charges", "program": "dft", "known_error": "In our tests of r²SCAN on 200 measured infrared and Raman lines of 41 crystals, half of the frequencies were within 1.6% and nine in ten within 7%, soft ones worst, but no intensity was compared with a measurement."}, "notes": ["The lines are at their harmonic, transverse frequencies. Stability away from Γ wasn't calculated. Only some are described one by one, mostly the strongest. Intensities are areas, averaged over directions and for a mole of the formula as it's written. A relative one has the largest as 100, and is null where symmetry forbids the line. Brackets give the direction of the field that is absorbed. Only the main shares of the kinetic energy are given.", "The remaining notes are on the crystal's structure and ground state.", "In an intermetallic compound, boride, carbide or silicide of a transition metal, the gap in r²SCAN can be too wide as well as too narrow."], "caution": "Some of these results are doubtful; see the notes after them.", "values": {"infrared_active_lines": 5, "strongest_line_cm-1": null}, "structure": {"origin_choice": 2, "cell": {"a": 4.706, "b": 7.979, "c": 8.783}, "sites": [["Ru", "8a", 0.125, 0.125, 0.125], ["Al", "16f", 0.125, 0.454, 0.125]], "relaxed_in": "r²SCAN", "starting_structure": "a calculated one from the Materials Project"}, "ground_state": {"method": "r²SCAN", "program": "dft", "energy_above_hull_meV_per_atom": 0, "magnetic_order": "none"}, "notes_on_the_results": {"notes": ["In r²SCAN the gap is only 0.17 eV, under the 0.3 eV that we ask of an infrared spectrum. So the spectrum's numbers are only as calculated, and none but the number of lines counts as a value.", "By symmetry, the optical modes are Ag + 3B1g + 2B2g + 3B3g, seen in Raman spectra alone; 2B1u + B2u + 2B3u, seen in infrared spectra alone; and Au, seen in neither.", "The measured lines, matched by symmetry and order, are as quoted by Öğüt and Rabe (arXiv:mtrl-th/9608004; at 300 K).", "The second strongest line, at 300 cm⁻¹, is 88% as strong as the strongest, so a small error could make them change places.", "The Born charges, as means over directions and each element's atoms, are −6.13 for Ru and 3.06 for Al."]}, "run_times": {"this_property": ["r²SCAN DFPT Γ-point phonons, permittivity and Born charges with their ground state (6 atoms, 256 k-points, 256-point k-mesh for the field's response in a reduced basis): 1.7 min on 16 vCPUs (AMD EPYC)."]}}